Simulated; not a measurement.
{"formula": "WO3", "space_group": "P2_1/c", "property": "a dopant's or impurity's charge states, levels and formation energy", "of": {"defect": "Cd on W's site"}, "series": ["Guests on W's site in WO3 (P2_1/c)", "Cd on W's site in different crystals"], "results": {"r²SCAN": {"method": {"name": "r²SCAN supercell at one k-point, searched from several starting structures in PBEsol, corrected for its size, and set against HSE06's band edges, with the energies of the states that are stable or nearly so from a larger supercell of 160 atoms", "program": "VASP 6.6.1 for the supercells and the alignment of the band edges, and our DFT code for the host's permittivities, gap in HSE06 and competing phases, with our own scripts for the search, the relaxations and the size correction", "known_error": "As it's run here, against 16 measured levels of s and p elements on a site (12 in Si or Ge), this method was 0.09 eV off on average, or 7% of the gap (34% at worst), where guessing mid-gap is 31% off. That passed our mark. It gave no value for 2 more. The tests of the method as it's run here weren't blind: the calculation, and our rules for which values count, were refined after results on those cases had been seen, though nothing was fitted to them. Formation energies were checked only for 8 interstitial 3d metals in Si, and were 0.43 eV (16%) from measured ones on average, and mostly too low.", "formation_energies": "They are VASP's, all raised by 0.25 eV, which is our DFT code's difference from it on single points at a charge of 0, each with its own elements. That is because VASP's PAW files here are lighter. At a charge of +4 the shifted energy still lies about 0.23 eV above our DFT code's."}, "values": {"host_band_gap_in_HSE06_eV": 3.1, "stable_charges": null, "transition_levels": [{"charges": "+4/+3", "above_valence_band_eV": null, "below_conduction_band_eV": null}, {"charges": "+3/+2", "above_valence_band_eV": null, "below_conduction_band_eV": null}, {"charges": "+2/0", "above_valence_band_eV": 1.15, "below_conduction_band_eV": 1.95}, {"charges": "0/-2", "above_valence_band_eV": 1.56, "below_conduction_band_eV": 1.55}, {"charges": "-2/-4", "above_valence_band_eV": 1.64, "below_conduction_band_eV": 1.46}], "formation_energy_with_fermi_level_at_valence_band_top_eV": {"+4": 6.78, "+3": null, "+2": 7.98, "+1": 9.44, "0": 10.29, "-1": 12.3, "-2": 13.4, "-3": 15.46, "-4": 16.69}, "formation_energy_with_fermi_level_in_mid_gap_eV": 10.29, "growth_for_these_energies": {"chemical_potentials_from_elements_at_0_K_eV": {"Cd": 0.0, "W": 0.0}}, "unpaired_electrons": {"+4": 2, "+3": 1, "+2": 0, "0": 0, "-2": 0, "-4": 0}}, "bader_charges": {"method": "Bader's partition of r²SCAN's density in our DFT code, on VASP's structures and spins, in units of e. They are usually much smaller than formal charges.", "by_the_cell's_charge": {"+4": {"guest": 1.49, "atom_that_it_replaces": 3.18, "nearest_neighbours": [{"element": "O", "count": 4, "mean_charge": -0.81, "in_the_perfect_crystal": -1.06}]}, "+3": {"guest": 1.48, "atom_that_it_replaces": 3.18, "nearest_neighbours": [{"element": "O", "count": 4, "mean_charge": -0.85, "in_the_perfect_crystal": -1.06}]}, "+2": {"guest": 1.49, "atom_that_it_replaces": 3.18, "nearest_neighbours": [{"element": "O", "count": 5, "mean_charge": -0.8, "in_the_perfect_crystal": -1.07}]}, "0": {"guest": 1.45, "atom_that_it_replaces": 3.18, "nearest_neighbours": [{"element": "O", "count": 5, "mean_charge": -0.9, "in_the_perfect_crystal": -1.07}]}, "−2": {"guest": 1.47, "atom_that_it_replaces": 3.18, "nearest_neighbours": [{"element": "O", "count": 6, "mean_charge": -0.93, "in_the_perfect_crystal": -1.06}]}, "−4": {"guest": 1.46, "atom_that_it_replaces": 3.18, "nearest_neighbours": [{"element": "O", "count": 6, "mean_charge": -1.01, "in_the_perfect_crystal": -1.06}]}}}, "second_code": {"method": "Our DFT code repeated the stable states in r²SCAN as single points on VASP's structures and spins, with its own PAW files and its own energies of the elements. It then searched each for a lower electronic state, with the spin free and the atoms held. The structures, the band edges, any change in a larger supercell and any hydrogen-like estimate are taken from the first calculation, so those aren't checked.", "levels_above_valence_band": {"(+2/0)": {"VASP_eV": 1.15, "dft_eV": 1.18, "difference_as_percent_of_the_gap": 0.7}, "(0/−2)": {"VASP_eV": 1.56, "dft_eV": 1.59, "difference_as_percent_of_the_gap": 1.2}, "(−2/−4)": {"VASP_eV": 1.64, "dft_eV": 1.68, "difference_as_percent_of_the_gap": 1.1}}, "formation_energy_from_the_elements_in_mid_gap": {"VASP_eV": 10.04, "dft_eV": 10.29, "difference_as_percent": 2.5}, "search_by_charge": {"+4": "It found no state more than 0.05 eV lower.", "+3": "It found no state more than 0.05 eV lower.", "+2": "It found no state more than 0.05 eV lower.", "0": "It found no state more than 0.05 eV lower.", "−2": "It found no state more than 0.05 eV lower.", "−4": "It found no state more than 0.05 eV lower."}}}, "HSE06": {"method": {"name": "HSE06 supercell at one k-point, with the atoms relaxed from where r²SCAN left them after a search in PBEsol, and corrected for its size, with r²SCAN's changes of energy in a larger supercell of 160 atoms", "program": "Our DFT code, after the semilocal runs in VASP 6.6.1, with our own scripts for the search, the relaxations and the size correction", "known_error": "As it's run here, against 18 measured levels of s and p elements on a site (13 in Si or Ge), this method was 0.08 eV off on average, or 9% of the gap (36% at worst), and mostly too high, where guessing mid-gap is 32% off. That passed our mark. The tests of the method as it's run here weren't blind: the calculation, and our rules for which values count, were refined after results on those cases had been seen, though nothing was fitted to them."}, "values": {"host_band_gap_eV": 3.17, "stable_charges": null, "transition_levels": [{"charges": "+4/+3", "above_valence_band_eV": null, "below_conduction_band_eV": null}, {"charges": "+3/+2", "above_valence_band_eV": null, "below_conduction_band_eV": null}, {"charges": "+2/0", "above_valence_band_eV": 1.26, "below_conduction_band_eV": 1.91}, {"charges": "0/-2", "above_valence_band_eV": 1.64, "below_conduction_band_eV": 1.53}, {"charges": "-2/-4", "above_valence_band_eV": 1.77, "below_conduction_band_eV": 1.4}]}}, "DD-RSH-CAM": {"method": {"name": "DD-RSH-CAM supercell at one k-point, with the atoms relaxed from where r²SCAN left them after a search in PBEsol, and corrected for its size, with r²SCAN's changes of energy in a larger supercell of 160 atoms", "program": "Our DFT code, after the semilocal runs in VASP 6.6.1, with our own scripts for the search, the relaxations and the size correction", "known_error": "As it's run here, against 16 measured levels of s and p elements on a site (13 in Si or Ge), this method was 0.10 eV off on average, or 10% of the gap (42% at worst), and mostly too high, where guessing mid-gap is 31% off. That passed our mark. It gave no value for 2 more. The tests of the method as it's run here weren't blind: the calculation, and our rules for which values count, were refined after results on those cases had been seen, though nothing was fitted to them."}, "values": {"host_band_gap_eV": 3.86, "stable_charges": null, "transition_levels": [{"charges": "+4/+3", "above_valence_band_eV": null, "below_conduction_band_eV": null}, {"charges": "+3/+2", "above_valence_band_eV": null, "below_conduction_band_eV": null}, {"charges": "+2/0", "above_valence_band_eV": 1.83, "below_conduction_band_eV": 2.03}, {"charges": "0/-2", "above_valence_band_eV": 2.18, "below_conduction_band_eV": 1.68}, {"charges": "-2/-4", "above_valence_band_eV": 2.39, "below_conduction_band_eV": 1.47}]}}}, "formation_energy_from_the_elements_in_mid_gap": {"about": "The guest comes from its element at 0 K, and any atom that it replaces returns to its own, so no compound limits their chemical potentials. The Fermi level is in the middle of HSE06's gap, and each method has its own lowest charge there. The elements have r²SCAN's structures and magnetic orders in each method, but for weak moments and moves worth under 0.05 eV, and any change that r²SCAN found in a larger supercell is added in each. Unless it's noted otherwise, the r²SCAN and rev-vdW-DF2 values are VASP's, shifted by our DFT code's difference from it on single points in r²SCAN. The HSE06 value comes from the same code and supercells as its levels, with no dispersion forces. The rev-vdW-DF2 value comes from single points in VASP on r²SCAN's structures and spins, at each charge within 0.5 eV of the lowest in r²SCAN. HSE06's and rev-vdW-DF2's formation energies haven't been checked against measurements. The shift of VASP's values is 0.25 eV upwards.", "r²SCAN": {"program": "VASP, shifted towards our DFT code", "charge": 0, "energy_eV": 10.29}, "HSE06": {"no_value": "It isn't settled in this method."}, "rev-vdW-DF2": {"program": "VASP, shifted towards our DFT code", "charge": 0, "energy_eV": 9.96}, "agreement": {"on_the_sign": "they agree", "spread_eV": 0.33, "spread_as_percent_of_the_mean_size": 3}}, "explaining_quantities": {"about": "These are for the first supercell, and the charges that came out stable, except those whose energy is only an estimate. Each functional relaxes from the last one's structure, and stops once it's predicted to gain under 8 meV more (16 in r²SCAN, after its first step), so distances may be a few hundredths of an Å off its own minimum, or still the last one's. One k-point can split bonds that should be equal, by as much as 6% for a soft centre in a narrow gap, and so a splitting of that size doesn't show a real distortion. A guest's move off its site may be false too. Orbitals are Kohn–Sham ones at the supercell's one k-point, which misses the band edges, and count from that functional's own valence-band top with no correction for the cell's charge, so they aren't transition levels. The nearest atoms needn't all be bonded.", "host_band_edges_on_r²SCAN's_structure_with_the_mean_potentials_aligned": {"r²SCAN": {"valence_band_top_eV": 0.0, "conduction_band_bottom_eV": 2.1}, "HSE06": {"valence_band_top_eV": -0.67, "conduction_band_bottom_eV": 2.43}}, "host_static_permittivity_in_r²SCAN_principal_values": [10.3, 37.6, 60.6], "r²SCAN": {"moments_and_shares": "within VASP's atomic spheres", "nearest_atoms_of_the_replaced_atom_Å": {"O": [1.76, 1.81, 1.82, 1.99, 2.18]}, "by_charge": {"+4": {"is_settled": false, "nearest_atoms_Å": {"O": [2.05, 2.06, 2.19, 2.22, 2.68, 2.73]}, "guest_off_its_site_Å": 0.2, "largest_move_of_a_host_atom_Å": 1.67, "the_cell's_moment_μB": 2, "moment_on_the_guest_μB": 0.01, "highest_filled_orbital": {"eV": 0.08, "percent_on_the_guest": 0}, "lowest_empty_orbital": {"eV": 0.67, "percent_on_the_guest": 1}}, "+3": {"is_settled": false, "nearest_atoms_Å": {"O": [2.11, 2.16, 2.18, 2.18, 2.66, 2.73]}, "guest_off_its_site_Å": 0.27, "largest_move_of_a_host_atom_Å": 2.01, "the_cell's_moment_μB": 1, "moment_on_the_guest_μB": 0.0, "highest_filled_orbital": {"eV": 0.24, "percent_on_the_guest": 3}, "lowest_empty_orbital": {"eV": 0.56, "percent_on_the_guest": 0}}, "+2": {"is_settled": false, "nearest_atoms_Å": {"O": [2.13, 2.18, 2.2, 2.23, 2.41, 2.78]}, "guest_off_its_site_Å": 0.32, "the_cell's_moment_μB": 0, "highest_filled_orbital": {"eV": 0.1, "percent_on_the_guest": 2}, "lowest_empty_orbital": {"eV": 2.45, "percent_on_the_guest": 0}}, "0": {"is_settled": false, "nearest_atoms_Å": {"O": [2.11, 2.15, 2.16, 2.21, 2.25, 2.67]}, "guest_off_its_site_Å": 0.28, "largest_move_of_a_host_atom_Å": 1.95, "the_cell's_moment_μB": 0, "highest_filled_orbital": {"eV": 0.21, "percent_on_the_guest": 6}, "lowest_empty_orbital": {"eV": 2.28, "percent_on_the_guest": 0}}, "-2": {"is_settled": false, "nearest_atoms_Å": {"O": [2.12, 2.16, 2.17, 2.17, 2.35, 2.43]}, "guest_off_its_site_Å": 0.12, "largest_move_of_a_host_atom_Å": 0.93, "the_cell's_moment_μB": 0, "highest_filled_orbital": {"eV": 0.18, "percent_on_the_guest": 0}, "lowest_empty_orbital": {"eV": 2.17, "percent_on_the_guest": 0}}, "-4": {"is_settled": false, "nearest_atoms_Å": {"O": [2.15, 2.16, 2.17, 2.18, 2.21, 2.37]}, "guest_off_its_site_Å": 0.12, "largest_move_of_a_host_atom_Å": 0.41, "the_cell's_moment_μB": 0, "highest_filled_orbital": {"eV": 0.07, "percent_on_the_guest": 8}, "lowest_empty_orbital": {"eV": 2.25, "percent_on_the_guest": 0}}}}, "HSE06": {"moments_and_shares": "Hirshfeld's and Voronoi's, in our DFT code", "nearest_atoms_of_the_replaced_atom_Å": {"O": [1.74, 1.8, 1.81, 1.98, 2.01, 2.18]}, "by_charge": {"+4": {"is_settled": false, "nearest_atoms_Å": {"O": [2.03, 2.05, 2.19, 2.21, 2.73, 2.79]}, "guest_off_its_site_Å": 0.28, "largest_move_of_a_host_atom_Å": 1.73, "the_cell's_moment_μB": 2, "moment_on_the_guest_μB": 0.01, "highest_filled_orbital": {"eV": 0.0, "percent_on_the_guest": 0}, "lowest_empty_orbital": {"eV": 2.26, "percent_on_the_guest": 1}}, "+3": {"is_settled": false, "nearest_atoms_Å": {"O": [2.1, 2.14, 2.14, 2.17, 2.73, 2.74]}, "guest_off_its_site_Å": 0.28, "largest_move_of_a_host_atom_Å": 1.98, "the_cell's_moment_μB": 1, "moment_on_the_guest_μB": 0.0, "highest_filled_orbital": {"eV": 0.19, "percent_on_the_guest": 3}, "lowest_empty_orbital": {"eV": 2.32, "percent_on_the_guest": 0}}, "+2": {"is_settled": false, "nearest_atoms_Å": {"O": [2.12, 2.15, 2.2, 2.2, 2.45, 2.79]}, "guest_off_its_site_Å": 0.29, "largest_move_of_a_host_atom_Å": 1.99, "the_cell's_moment_μB": 0, "highest_filled_orbital": {"eV": 0.18, "percent_on_the_guest": 3}, "lowest_empty_orbital": {"eV": 3.48, "percent_on_the_guest": 0}}, "0": {"is_settled": false, "nearest_atoms_Å": {"O": [2.1, 2.14, 2.14, 2.19, 2.24, 2.7]}, "guest_off_its_site_Å": 0.25, "the_cell's_moment_μB": 0, "highest_filled_orbital": {"eV": 0.31, "percent_on_the_guest": 4}, "lowest_empty_orbital": {"eV": 3.31, "percent_on_the_guest": 0}}, "-2": {"is_settled": false, "nearest_atoms_Å": {"O": [2.11, 2.15, 2.15, 2.16, 2.35, 2.44]}, "guest_off_its_site_Å": 0.12, "largest_move_of_a_host_atom_Å": 0.96, "the_cell's_moment_μB": 0, "highest_filled_orbital": {"eV": 0.16, "percent_on_the_guest": 0}, "lowest_empty_orbital": {"eV": 3.22, "percent_on_the_guest": 0}}, "-4": {"is_settled": false, "nearest_atoms_Å": {"O": [2.14, 2.14, 2.15, 2.16, 2.19, 2.37]}, "guest_off_its_site_Å": 0.1, "largest_move_of_a_host_atom_Å": 0.4, "the_cell's_moment_μB": 0, "highest_filled_orbital": {"eV": 0.01, "percent_on_the_guest": 5}, "lowest_empty_orbital": {"eV": 3.29, "percent_on_the_guest": 0}}}}, "DD-RSH-CAM": {"moments_and_shares": "Hirshfeld's and Voronoi's, in our DFT code", "nearest_atoms_of_the_replaced_atom_Å": {"O": [1.73, 1.79, 1.8, 1.99]}, "by_charge": {"+4": {"is_settled": false, "nearest_atoms_Å": {"O": [2.03, 2.05, 2.17, 2.19, 2.73]}, "guest_off_its_site_Å": 0.29, "largest_move_of_a_host_atom_Å": 1.83, "the_cell's_moment_μB": 2, "moment_on_the_guest_μB": 0.0, "highest_filled_orbital": {"eV": -0.14, "percent_on_the_guest": 0}, "lowest_empty_orbital": {"eV": 3.56, "percent_on_the_guest": 1}}, "+3": {"is_settled": false, "nearest_atoms_Å": {"O": [2.11, 2.12, 2.13, 2.17, 2.72]}, "guest_off_its_site_Å": 0.27, "largest_move_of_a_host_atom_Å": 1.96, "the_cell's_moment_μB": 1, "moment_on_the_guest_μB": 0.0, "highest_filled_orbital": {"eV": 0.07, "percent_on_the_guest": 3}, "lowest_empty_orbital": {"eV": 3.71, "percent_on_the_guest": 0}}, "+2": {"is_settled": false, "nearest_atoms_Å": {"O": [2.12, 2.14, 2.18, 2.2, 2.44]}, "guest_off_its_site_Å": 0.29, "the_cell's_moment_μB": 0, "highest_filled_orbital": {"eV": 0.04, "percent_on_the_guest": 3}, "lowest_empty_orbital": {"eV": 4.23, "percent_on_the_guest": 0}}, "0": {"is_settled": false, "nearest_atoms_Å": {"O": [2.1, 2.13, 2.15, 2.18, 2.23]}, "guest_off_its_site_Å": 0.23, "largest_move_of_a_host_atom_Å": 1.95, "the_cell's_moment_μB": 0, "highest_filled_orbital": {"eV": 0.13, "percent_on_the_guest": 4}, "lowest_empty_orbital": {"eV": 4.02, "percent_on_the_guest": 0}}, "-2": {"is_settled": false, "nearest_atoms_Å": {"O": [2.11, 2.14, 2.15, 2.15, 2.33, 2.45]}, "guest_off_its_site_Å": 0.13, "largest_move_of_a_host_atom_Å": 1.02, "the_cell's_moment_μB": 0, "highest_filled_orbital": {"eV": 0.11, "percent_on_the_guest": 0}, "lowest_empty_orbital": {"eV": 3.96, "percent_on_the_guest": 0}}, "-4": {"is_settled": false, "nearest_atoms_Å": {"O": [2.13, 2.13, 2.14, 2.15, 2.18, 2.36]}, "guest_off_its_site_Å": 0.1, "largest_move_of_a_host_atom_Å": 0.43, "the_cell's_moment_μB": 0, "highest_filled_orbital": {"eV": -0.11, "percent_on_the_guest": 0}, "lowest_empty_orbital": {"eV": 4.02, "percent_on_the_guest": 0}}}}}, "structure": {"host": {"relaxed_in": "r²SCAN", "relaxed_by": "our DFT code", "cell": {"a": 5.285, "b": 5.195, "c": 7.74, "beta": 91.36}, "sites": [["W", "4e", 0.2458, 0.2352, 0.2141], ["O", "4e", 0.0393, 0.5369, 0.2825], ["O", "4e", 0.2482, 0.1853, 0.494], ["O", "4e", 0.469, 0.5314, 0.7175]], "starting_structure": "a calculated one from the Materials Project"}, "defect_in_r²SCAN": {"supercell_vectors_Å": [[0.0, -10.39, 0.0], [10.571, 0.0, 0.012], [5.093, -5.195, 7.743]], "the_16_nearest_atoms_from_the_guest_by_charge_Å": {"+4, not settled": [["O", 1.12, -1.67, -0.44], ["O", -1.95, -0.68, -0.1], ["O", 1.21, 1.72, 0.61], ["O", 0.01, -0.45, 2.18], ["O", 0.53, 1.11, -2.39], ["O", 0.28, 2.67, 0.48], ["O", -1.14, -3.26, 0.21], ["W", -2.73, -2.15, 0.45], ["W", 2.42, -2.55, 0.33], ["O", 3.56, -0.87, 0.04], ["O", -2.27, 2.39, -1.74], ["W", 0.14, 0.1, 3.81], ["O", -1.03, -1.39, -3.43], ["O", 2.32, -2.25, 2.07], ["O", 0.95, 3.79, 0.06], ["O", 1.08, 1.61, -3.49]], "+3, not settled": [["O", -1.1, 1.75, 0.4], ["O", 0.06, -0.63, 2.07], ["O", 1.71, 1.24, 0.51], ["O", 1.39, -1.42, -0.9], ["O", -2.5, -0.81, -0.4], ["O", 1.85, -0.54, -1.93], ["O", -0.93, -3.39, 0.26], ["W", 0.12, 0.01, 3.68], ["O", 1.55, -1.15, -3.22], ["W", 2.52, 2.76, 0.38], ["W", -2.52, 2.78, 0.33], ["O", -2.29, 2.35, -1.89], ["O", -1.0, -1.31, -3.41], ["O", 2.58, -2.11, 1.87], ["W", -2.61, -2.78, 0.34], ["W", 2.9, -2.54, 0.2]], "+2, not settled": [["O", -0.96, 1.84, 0.45], ["O", 0.15, -0.6, 2.08], ["O", 1.51, -1.34, -0.88], ["O", 1.75, 1.3, 0.47], ["O", -2.22, -0.84, -0.41], ["O", 1.96, -0.45, -1.92], ["O", -0.86, -3.33, 0.22], ["W", -2.51, -2.63, 0.37], ["W", 0.21, 0.1, 3.67], ["W", -2.36, 2.87, 0.34], ["O", -2.17, 2.4, -1.88], ["O", -0.88, -1.26, -3.42], ["O", 1.68, -1.08, -3.24], ["O", -3.59, 1.4, 0.22], ["O", 2.72, -2.0, 1.88], ["W", 2.7, 2.75, 0.34]], "0, not settled": [["O", -1.79, -1.05, -0.35], ["O", 1.68, 1.28, 0.38], ["O", -1.11, 1.78, 0.53], ["O", 0.13, -0.69, 2.1], ["O", 1.28, -1.57, -0.99], ["O", 1.74, -0.59, -1.94], ["W", -2.6, -2.5, 0.29], ["W", 0.1, 0.03, 3.67], ["W", -2.61, 2.63, 0.33], ["O", -2.33, 2.25, -1.91], ["O", -1.13, -3.61, 0.21], ["W", 2.76, -2.58, 0.24], ["O", -0.99, -1.35, -3.42], ["O", 3.7, -0.95, -0.19], ["O", 2.51, -2.15, 1.94], ["O", 1.58, -1.14, -3.31]], "-2, not settled": [["O", -1.75, -1.19, -0.17], ["O", 1.76, 1.12, 0.55], ["O", -1.11, 1.7, 0.74], ["O", 1.29, -1.74, -0.09], ["O", 0.08, -0.56, 2.28], ["O", -0.43, 0.8, -2.25], ["W", -2.46, -2.66, 0.53], ["W", -2.62, 2.59, 0.62], ["O", -0.85, -1.59, -3.3], ["O", 1.73, -1.1, -3.17], ["W", 2.65, -2.65, 0.59], ["O", -1.35, 0.92, -3.42], ["O", -2.5, 2.39, -1.55], ["O", 1.18, 3.62, 0.01], ["W", 2.81, 2.52, 0.55], ["O", -0.94, -3.69, 0.55]], "-4, not settled": [["O", 1.19, -1.77, -0.3], ["O", -1.83, -1.11, -0.27], ["O", -1.11, 1.77, 0.6], ["O", 1.76, 1.12, 0.62], ["O", 0.05, 0.57, -2.13], ["O", -0.03, -0.54, 2.31], ["W", -2.5, -2.6, 0.43], ["W", 2.56, -2.62, 0.43], ["W", -2.66, 2.58, 0.45], ["O", -2.47, 2.24, -1.76], ["W", 2.75, 2.55, 0.46], ["O", -0.99, -3.65, 0.39], ["O", 1.12, 3.64, -0.07], ["O", 3.71, -1.01, -0.03], ["O", 2.61, 2.22, -1.75], ["O", -0.99, -1.48, -3.42]]}}}, "notes": {"on all the methods": ["Charges from +4 to −4 were calculated, in a supercell of 64 atoms whose images lie 10.4 Å apart. There, at one mean-value k-point, away from Γ, VASP relaxed 221 defect structures with PBEsol, and then, with r²SCAN, the best at each charge that the defect held. A relaxation stops, often at its first step in the second functional, once it is predicted to gain under 4 meV more in the first or 8 meV in the second (16 after its first step), and that gain is counted. One that runs out of steps may have up to 50 meV left. The size correction (after Kumagai and Oba) uses a static permittivity of 10 to 61 by axis. Of the structures in PBEsol, 100 began from random distortions, at charges of +4, +3, +2, +1, 0, −1, −2, −3 and −4, and 28 of these came to no usable end. Where PBEsol left other forms near the best there, the lowest few were relaxed in r²SCAN too. Last, four in PBEsol began from the best structure of a nearby charge. That stage found no clearly lower state that is counted. Since the first supercell's size can decide between close structures, two more of them, at charges of +4 and +2, were relaxed in r²SCAN in a larger one too. No clearly lower state came of that.", "At a charge of +4 and +2 at least one starting structure didn't settle, or moved atoms too far out for this cell, and is left out.", "This Cd has no valence electron left to give once the defect's charge is −4, so at −2, 0 and +2 the further holes are on the host's atoms.", "At a charge of +1 the larger supercell changed the energy by far more than is usual, so the two cells may have relaxed to different structures, and the energies and levels there are less sure.", "Only the nearest neighbours are listed, so longer bonds may be left out.", "Every value leaves out spin–orbit coupling, which in r²SCAN narrows the host's gap by 0.05 eV (2%).", "The host was relaxed with its symmetry kept. On a coarser k-mesh that both codes took, VASP's gap with the supercell's PAW files differs from our DFT code's in HSE06 by −0.182 eV (−5.9%), and in DD-RSH-CAM by −0.275 eV (−7.0%). The conduction-band bottom is set by our DFT code's gap, so depths below it from VASP's cells would change by as much against VASP's own.", "DD-RSH-CAM's share of exact exchange comes from the electronic permittivity in r²SCAN, and wasn't made self-consistent. Fitted to the screening in the random-phase approximation on r²SCAN's bands, its inverse range is 1.33 Å⁻¹.", "The search can still miss a lower structure. In 91 settled defects of a random sample, twelve further random starting structures at each charge that they held lowered the least energy at some Fermi level by over 0.1 eV in 11, in r²SCAN's first supercell. The median of those falls was 0.4 eV (17% of the gap), and the largest 1.9 eV. Counting unstable charges too, 27 of 424 states fell by over 0.1 eV. This record's values include no such further random structures.", "To scale any error here, 0.1 eV is 3.2% of this crystal's gap in HSE06. The tests and other runs of ours that the methods' notes cite mostly used earlier builds of the programs."], "on r²SCAN": ["Aligned by the mean electrostatic potential, HSE06's valence-band top lies 0.67 eV below r²SCAN's, and its conduction-band bottom 0.33 eV above r²SCAN's, whose gap is 2.10 eV with the supercell's settings. Unless it is said below, a deep level stays put while those edges move, so its depth changes by that edge's shift.", "With r²SCAN, VASP also relaxed the states that are stable or nearly so in a larger supercell, of 160 atoms whose images lie 13.9 Å apart, and corrected them likewise. That changed their energies by +0.44 eV at +4, +0.30 eV at +2, +0.51 eV at +1, +0.02 eV at 0, −0.05 eV at −1, −0.23 eV at −2, +0.06 eV at −3 and +0.03 eV at −4. One more state was run in that cell, but at a charge of +3, not every run there finished and came to rest, so its energy is less sure. The results include those changes, while the structures and the relaxation that follows a capture are the first cell's. Any other charge takes the change of the nearest one that was repeated. Counting from the valence-band top, the first cell alone gave (+4/+3) at 0.50 eV; (+3/+2) at 0.84 eV; (+2/+1) at 1.25 eV; (+1/0) at 1.34 eV; (0/−4) at 1.60 eV. Not all of that is settled. A still larger cell might move (+2/0), (0/−2) and (−2/−4) by up to as much again, either way.", "The level (+2/0) takes more than one electron at once (negative U), and there the charge +1 lies 0.31 eV higher. The level (0/−2) takes more than one electron at once (negative U), and there the charge −1 lies 0.45 eV higher. The level (−2/−4) takes more than one electron at once (negative U), and there the charge −3 lies 0.42 eV higher.", "At a charge of −4, it has 6 O at 2.15 to 2.37 Å, where W had 6 O at 1.75 to 2.18 Å. At a charge of −2, it has 6 O at 2.12 to 2.43 Å, where W had 6 O at 1.75 to 2.18 Å, and one O atom has moved 0.9 Å away from the defect's site, and two O have formed a bond of 1.49 Å. At a charge of 0, it has 5 O at 2.11 to 2.25 Å, where W had 6 O at 1.75 to 2.18 Å (of which 1 O is now 2.67 Å away), and lies 0.3 Å off the site, and one O atom has moved 1.9 Å off its site, and two O have formed a bond of 1.44 Å. At a charge of +2, it has 5 O at 2.13 to 2.41 Å, where W had 6 O at 1.75 to 2.18 Å (of which 1 O is now 2.78 Å away), and lies 0.3 Å off the site, and one O atom has moved 2.0 Å off its site, and two O have formed a bond of 1.44 Å. At a charge of +3, with one unpaired electron and 86% of the atoms' spin on two O, it has 4 O at 2.11 to 2.18 Å, where W had 6 O at 1.75 to 2.18 Å (of which 2 O are now 2.66 to 2.73 Å away), and lies 0.3 Å off the site, and one O atom has moved 2.0 Å off its site, and two O have formed a bond of 1.36 Å.", "At a charge of +2 the defect can capture an electron from the conduction-band bottom, which frees 1.64 eV. Its luminescence isn't settled, since with the atoms held the charge of +1 didn't stay on the defect, so these numbers are only for information. Of that relaxation, 0.13 eV is the correction for the cell's size, mostly for the ions' polarisation beyond it. The motion and its forces are only those within the cell. An atom moves by 1.5 Å or more, even to the nearest copy of the final structure. By the forces that set off that motion, the phonons' mean energy is 19 meV, and so the Huang–Rhys factor is 101. The two states' parabolas cross 0.01 eV up, which is the classical barrier to capture without light. Any error in HSE06's gap passes into these energies. This capture is at the level (+2/+1), 1.46 eV above the valence-band top and 1.64 eV below the conduction-band bottom. That isn't among the levels above, since the state at a charge of +1 misses being stable by 0.31 eV where it comes nearest. In that state, with one unpaired electron and 71% of the atoms' spin on two O, it has 5 O at 2.14 to 2.26 Å, where W had 6 O at 1.75 to 2.18 Å (of which 1 O is now 2.82 Å away), and lies 0.3 Å off the site, and one O atom has moved 2.5 Å off its site, and two O have formed a bond of 1.35 Å.", "At a charge of +3 the larger supercell gave no usable energy for its lowest state, so that charge's energy and levels aren't settled.", "These numbers aren't settled, and are only for information. The charges that came out stable are +4, +3, +2, 0, −2 and −4. With the Fermi level at the valence-band top, the formation energy came out at 7.21 eV at a charge of +3. Counted from the valence-band top, the runs put the level (+4/+3) at 0.43 eV and the level (+3/+2) at 0.77 eV.", "Its structure at a charge of +4 isn't described here, and may differ by bonds that are broken or made. In such a compound of W, HSE06's gap may be too wide as well as too narrow, and the levels' depths err with it. The edges' error also passes into the formation energies of charged states, and of those with a shallow or localised carrier.", "At a charge of +4, +3 or +2, some of the holes are in a bond between the host's own O atoms. In r²SCAN the lowest such bond that we found in the perfect crystal, calculated likewise, has its own level (+2/0) 0.55 eV above the valence-band top. To move two of the defect's holes into one far away would cost 1.20 eV at +2. The perfect crystal wasn't tried with several such bonds, which may attract each other, so a level at which a second one forms may still be the host's.", "The formation energies count from the elements at 0 K, and not from a real growth, since a compound that limits that is held out so that predictions can be checked on it. So they don't tell how readily the defect forms, and may be below zero.", "Between the charges +4 and +3 this Cd's Bader charge changes by only 0.01 e, so the carriers that make that difference probably lie mostly on the host's atoms.", "Between the charges +3 and +2 this Cd's Bader charge changes by only 0.01 e, so the carriers that make that difference probably lie mostly on the host's atoms.", "Between the charges +2 and 0 this Cd's Bader charge changes by only 0.04 e, so the carriers that make that difference probably lie mostly on the host's atoms.", "Between the charges 0 and −2 this Cd's Bader charge changes by only 0.02 e, so the carriers that make that difference probably lie mostly on the host's atoms.", "Between the charges −2 and −4 this Cd's Bader charge changes by only 0.01 e, so the carriers that make that difference probably lie mostly on the host's atoms."], "on HSE06": ["Our DFT code then relaxed the perfect cell and ten of the defect's structures in HSE06, on the same lattice. The perfect cell's atoms moved by up to 0.07 Å, which gained 0.30 eV, and the defect's structures were given the same moves beforehand. The valence-band top and the gap of 3.17 eV are HSE06's by our DFT code for the crystal's own cell, whose atoms were relaxed likewise, but on a k-mesh and with its symmetry kept. That widened the gap by 0.06 eV.", "The study in r²SCAN has these doubts. At a charge of +3 the larger supercell gave no usable energy for its lowest state, so that charge's energy and levels aren't settled. The hybrid started only from its structures, so a level beside a charge of +3 isn't settled here either.", "At each structure's end our DFT code searched for a lower electronic state, with the net spin free. The atoms were held in that search, so it can miss a state that is lower only once they have moved. For the states that count it found none more than 0.03 eV lower.", "With r²SCAN, VASP also relaxed the states that are stable or nearly so in a larger supercell, of 160 atoms whose images lie 13.9 Å apart, and corrected them likewise. That changed their energies by +0.44 eV at +4, +0.30 eV at +2, +0.51 eV at +1, +0.02 eV at 0, −0.05 eV at −1, −0.23 eV at −2, +0.06 eV at −3 and +0.03 eV at −4. One more state was run in that cell, but at a charge of +3, not every run there finished and came to rest, so its energy is less sure. HSE06 wasn't run in that cell, and its energies at those charges are given the same changes. A still larger cell might move a level by up to as much again, either way. Any other charge takes the change of the nearest one that was repeated.", "As the Fermi level rises through the gap, the defect's charge seems to go from +4 to +3, then +2, then 0, then −2, then −4. (+4/+3) isn't settled, and came out 0.61 eV above the valence-band top and 2.55 eV below the conduction-band bottom. (+3/+2) isn't settled, and came out 0.82 eV above the valence-band top and 2.35 eV below the conduction-band bottom. (+2/0) lies 1.26 eV above the valence-band top and 1.91 eV below the conduction-band bottom. It takes more than one electron at once (negative U), and there the charge +1 lies 0.31 eV higher. (0/−2) lies 1.64 eV above the valence-band top and 1.53 eV below the conduction-band bottom. It takes more than one electron at once (negative U), and there the charge −1 lies 0.60 eV higher. (−2/−4) lies 1.77 eV above the valence-band top and 1.40 eV below the conduction-band bottom. It takes more than one electron at once (negative U), and there the charge −3 lies 0.66 eV higher.", "Counting from the valence-band top, the study from r²SCAN's energies, in HSE06's gap of 3.10 eV on r²SCAN's structure, has (+4/+3) at 0.43 eV; (+3/+2) at 0.77 eV; (+2/0) at 1.15 eV; (0/−2) at 1.56 eV; (−2/−4) at 1.64 eV. Not all of that study's levels are settled.", "At a charge of −4, it has 6 O at 2.14 to 2.37 Å, where W had 6 O at 1.74 to 2.18 Å. At a charge of −2, it has 6 O at 2.11 to 2.44 Å, where W had 6 O at 1.74 to 2.18 Å, and one O atom has moved 1.0 Å away from the defect's site, and two O have formed a bond of 1.45 Å. At a charge of 0, it has 5 O at 2.10 to 2.24 Å, where W had 6 O at 1.74 to 2.18 Å (of which 1 O is now 2.70 Å away), and one O atom has moved 2.0 Å off its site, and two O have formed a bond of 1.38 Å. At a charge of +2, it has 5 O at 2.12 to 2.45 Å, where W had 6 O at 1.74 to 2.18 Å (of which 1 O is now 2.79 Å away), and lies 0.3 Å off the site, and one O atom has moved 2.0 Å off its site, and two O have formed a bond of 1.39 Å. At a charge of +3, with one unpaired electron and 94% of the atoms' spin on two O, it has 4 O at 2.10 to 2.17 Å, where W had 6 O at 1.74 to 2.18 Å (of which 2 O are now 2.73 Å away), and lies 0.3 Å off the site, and one O atom has moved 2.0 Å off its site, and two O have formed a bond of 1.30 Å.", "The defect's own relaxation in HSE06 gained 0.29 eV at +4, 0.20 eV at +3, 0.22 eV at +2, 0.33 eV at +1, 0.18 eV at 0, 0.09 eV at −1, 0.05 eV at −2, 0.07 eV at −3 and 0.04 eV at −4.", "The following capture's numbers are only for information, and aren't settled, since one of its two states isn't counted as stable. At a charge of +2 the defect can capture an electron from the conduction-band bottom, which frees 1.60 eV. Its luminescence isn't settled, since with the atoms held the charge of +1 didn't stay on the defect, so these numbers are only for information. Of that relaxation, 0.13 eV is the correction for the cell's size, mostly for the ions' polarisation beyond it. The motion and its forces are only those within the cell. An atom moves by 1.5 Å or more, even to the nearest copy of the final structure. By the forces that set off that motion, the phonons' mean energy is 23 meV, and so the Huang–Rhys factor is 88. The two states' parabolas cross 0.02 eV up, which is the classical barrier to capture without light. Any error in HSE06's gap passes into these energies. This capture is at the level (+2/+1), 1.57 eV above the valence-band top and 1.60 eV below the conduction-band bottom. That isn't among the levels above, since the state at a charge of +1 misses being stable by 0.31 eV where it comes nearest. In that state, with one unpaired electron and 79% of the atoms' spin on two O, it has 5 O at 2.13 to 2.30 Å, where W had 6 O at 1.74 to 2.18 Å (of which 1 O is now 2.88 Å away), and lies 0.4 Å off the site, and one O atom has moved 2.6 Å off its site, and two O have formed a bond of 1.28 Å.", "In such a compound of W, HSE06's gap may be too wide as well as too narrow, and the levels' depths err with it.", "The search can miss holes that are trapped on separate anions, and the hybrid was given a further start for them only where its notes say so, on one choice of atoms. So a state with several holes may lie lower than any here, by some tenths of an eV or more, which would move or add levels on the valence band's side.", "At a charge of +4, +3 or +2, some of the holes are in a bond between the host's own O atoms. In HSE06 the lowest such bond that we found in the perfect crystal, calculated likewise, has its own level (+2/0) 0.67 eV above the valence-band top. To move two of the defect's holes into one far away would cost 1.18 eV at +2. The perfect crystal wasn't tried with several such bonds, which may attract each other, so a level at which a second one forms may still be the host's."], "on DD-RSH-CAM": ["Our DFT code then relaxed the perfect cell and ten of the defect's structures in DD-RSH-CAM, on the same lattice. The perfect cell's atoms moved by up to 0.16 Å, which gained 1.24 eV, and the defect's structures were given the same moves beforehand. The valence-band top and the gap of 3.86 eV are DD-RSH-CAM's by our DFT code for the crystal's own cell, whose atoms were relaxed likewise, but on a k-mesh and with its symmetry kept. That narrowed the gap by 0.04 eV. DD-RSH-CAM's share of exact exchange falls from 100% at short range to 19% at long range, which is the inverse of the crystal's electronic permittivity, and is half way between at 0.4 Å. Where a band edge is made of d levels whose shell isn't full, DD-RSH-CAM's gap can be far too wide: by 1 to 3 eV in the monoxides from MnO to NiO (Liu et al., 2020, J. Phys.: Condens. Matter 32, 015502). In our tests it is 0.7 eV too wide in TiO₂, whose shell is empty, and in LiCoO₂, whose cobalt has no moment, it is 6.5 eV where HSE06 gives 4.2.", "The study in r²SCAN has these doubts. At a charge of +3 the larger supercell gave no usable energy for its lowest state, so that charge's energy and levels aren't settled. The hybrid started only from its structures, so a level beside a charge of +3 isn't settled here either.", "At each structure's end our DFT code searched for a lower electronic state, with the net spin free. The atoms were held in that search, so it can miss a state that is lower only once they have moved. For the states that count it found none more than 0.03 eV lower.", "With r²SCAN, VASP also relaxed the states that are stable or nearly so in a larger supercell, of 160 atoms whose images lie 13.9 Å apart, and corrected them likewise. That changed their energies by +0.44 eV at +4, +0.30 eV at +2, +0.51 eV at +1, +0.02 eV at 0, −0.05 eV at −1, −0.23 eV at −2, +0.06 eV at −3 and +0.03 eV at −4. One more state was run in that cell, but at a charge of +3, not every run there finished and came to rest, so its energy is less sure. DD-RSH-CAM wasn't run in that cell, and its energies at those charges are given the same changes. A still larger cell might move a level by up to as much again, either way. Any other charge takes the change of the nearest one that was repeated.", "As the Fermi level rises through the gap, the defect's charge seems to go from +4 to +3, then +2, then 0, then −2, then −4. (+4/+3) isn't settled, and came out 1.28 eV above the valence-band top and 2.58 eV below the conduction-band bottom. (+3/+2) isn't settled, and came out 1.47 eV above the valence-band top and 2.39 eV below the conduction-band bottom. (+2/0) lies 1.83 eV above the valence-band top and 2.03 eV below the conduction-band bottom. It takes more than one electron at once (negative U), and there the charge +1 lies 0.27 eV higher. (0/−2) lies 2.18 eV above the valence-band top and 1.68 eV below the conduction-band bottom. It takes more than one electron at once (negative U), and there the charge −1 lies 0.34 eV higher. (−2/−4) lies 2.39 eV above the valence-band top and 1.47 eV below the conduction-band bottom. It takes more than one electron at once (negative U), and there the charge −3 lies 0.48 eV higher.", "Counting from the valence-band top, the study from r²SCAN's energies, in HSE06's gap of 3.1 eV, has (+4/+3) at 0.43 eV; (+3/+2) at 0.77 eV; (+2/0) at 1.15 eV; (0/−2) at 1.56 eV; (−2/−4) at 1.64 eV. That puts (+4/+3) 2.68 eV, (+3/+2) 2.33 eV, (+2/0) 1.95 eV, (0/−2) 1.55 eV and (−2/−4) 1.46 eV below HSE06's conduction-band bottom. Not all of that study's levels are settled.", "At a charge of −4, it has 6 O at 2.13 to 2.36 Å, where W had 6 O at 1.72 to 2.18 Å. At a charge of −2, it has 6 O at 2.11 to 2.45 Å, where W had 6 O at 1.72 to 2.18 Å, and one O atom has moved 1.0 Å away from the defect's site, and two O have formed a bond of 1.43 Å. At a charge of 0, it has 5 O at 2.10 to 2.23 Å, where W had 6 O at 1.72 to 2.18 Å (of which 1 O is now 2.72 Å away), and one O atom has moved 2.0 Å off its site, and two O have formed a bond of 1.36 Å. At a charge of +2, it has 5 O at 2.12 to 2.44 Å, where W had 6 O at 1.72 to 2.18 Å (of which 1 O is now 2.80 Å away), and lies 0.3 Å off the site, and one O atom has moved 2.0 Å off its site, and two O have formed a bond of 1.36 Å. At a charge of +3, with one unpaired electron and 95% of the atoms' spin on two O, it has 4 O at 2.11 to 2.17 Å, where W had 6 O at 1.72 to 2.18 Å (of which 2 O are now 2.73 Å away), and lies 0.3 Å off the site, and one O atom has moved 2.0 Å off its site, and two O have formed a bond of 1.28 Å.", "The defect's own relaxation in DD-RSH-CAM gained 1.24 eV at +4, 0.80 eV at +3, 0.78 eV at +2, 1.09 eV at +1, 0.66 eV at 0, 0.37 eV at −1, 0.21 eV at −2, 0.31 eV at −3 and 0.16 eV at −4.", "The following capture's numbers are only for information, and aren't settled, since one of its two states isn't counted as stable. At a charge of −3 the defect can capture an electron from the conduction-band bottom, which frees 1.95 eV. The atoms then move, by 3.6 amu^½ Å in mass-weighted distance, and give 1.72 eV to phonons, so the emission peaks at 0.23 eV. Of that relaxation, 0.44 eV is the correction for the cell's size, mostly for the ions' polarisation beyond it. The motion and its forces are only those within the cell. By the forces that set off that motion, the phonons' mean energy is 65 meV, and so the Huang–Rhys factor is 27. That makes the band 0.79 eV wide at half its height in the cold, and 0.85 eV at 300 K. The two states' parabolas cross 0.01 eV up, which is the classical barrier to capture without light. Any error in DD-RSH-CAM's gap passes into these energies. This capture is at the level (−3/−4), 1.91 eV above the valence-band top and 1.95 eV below the conduction-band bottom. That isn't among the levels above, since the state at a charge of −3 misses being stable by 0.48 eV where it comes nearest. In that state, with one unpaired electron and 80% of the atoms' spin on one O, it has 6 O at 2.12 to 2.33 Å, where W had 6 O at 1.72 to 2.18 Å.", "The search can miss holes that are trapped on separate anions, and the hybrid was given a further start for them only where its notes say so, on one choice of atoms. So a state with several holes may lie lower than any here, by some tenths of an eV or more, which would move or add levels on the valence band's side.", "At a charge of +4, +3 or +2, some of the holes are in a bond between the host's own O atoms. In DD-RSH-CAM the lowest such bond that we found in the perfect crystal, calculated likewise, has its own level (+2/0) 1.24 eV above the valence-band top. To move two of the defect's holes into one far away would cost 1.17 eV at +2. The perfect crystal wasn't tried with several such bonds, which may attract each other, so a level at which a second one forms may still be the host's."]}, "run_times": ["HSE06 single point, with a search for lower states, in our DFT code, 2 runs (64 atoms): 390 to 968 s each on 8 vCPUs (AMD EPYC, Intel Xeon).", "HSE06 relaxation, with a search for lower states, in our DFT code, 11 runs (64 atoms): 168 to 2,455 s each on 8 vCPUs (AMD EPYC, Intel Xeon).", "HSE06 band edges of the host in our DFT code (16 atoms): 20 s on 16 vCPUs (AMD EPYC).", "HSE06 relaxation of the host's own cell in our DFT code (16 atoms): 77 s on 8 vCPUs (AMD EPYC).", "HSE06 band edges of the host in our DFT code (16 atoms): 58 s on 8 vCPUs (Intel Xeon).", "DD-RSH-CAM single point, with a search for lower states, in our DFT code, 2 runs (64 atoms): 390 to 540 s each on 8 vCPUs (AMD EPYC, Intel Xeon).", "DD-RSH-CAM relaxation, with a search for lower states, in our DFT code, 11 runs (64 atoms): 377 to 3,561 s each on 8 vCPUs (AMD EPYC, Intel Xeon).", "DD-RSH-CAM band edges of the host in our DFT code (16 atoms): 30 s on 16 vCPUs (AMD EPYC).", "DD-RSH-CAM relaxation of the host's own cell in our DFT code (16 atoms): 395 s on 8 vCPUs (Intel Xeon).", "DD-RSH-CAM band edges of the host in our DFT code (16 atoms): 154 s on 8 vCPUs (Intel Xeon).", "HSE06 single point of a reference in our DFT code, 2 runs (1 to 2 atoms): 19 to 36 s each on 8 vCPUs (AMD EPYC).", "r²SCAN single point, with a search for lower states, in our DFT code, 7 runs (64 atoms): 31 to 95 s each on 8 vCPUs (AMD EPYC, Intel Xeon).", "r²SCAN single point of a reference in our DFT code, 2 runs (1 to 2 atoms): 3 to 4 s each on 8 vCPUs (AMD EPYC).", "G₀W₀ of the host in our DFT code (16 atoms): 9 s on 16 vCPUs (AMD EPYC).", "G₀W₀ of a doped supercell in our DFT code (64 atoms): 43 s on 16 vCPUs (AMD EPYC)."]}